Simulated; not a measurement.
{"formula": "Ag7PS6", "space_group": "P2_13", "property": "point defect", "of": {"defect": "Ag vacancy", "site": ["Ag", "12b", 0.016, 0.3499, 0.3226]}, "method": {"name": "HSE06 supercell at one k-point, with the atoms held where r²SCAN left them after a search in PBEsol, and corrected for its size", "program": "VASP 6.6.1, with our DFT code for the band gap and the permittivities, and pydefect 0.10.1 for the correction"}, "notes": ["Charges from +1 to −1 were calculated, in a supercell of 56 atoms whose images lie 10.4 Å apart. There, at one mean-value k-point, away from Γ, VASP relaxed twelve defect structures with PBEsol, and then, with r²SCAN, the best at each charge that the defect held. A relaxation stops, often at its first step in the second functional, once it is predicted to gain under 4 meV more in the first or 8 meV in the second, and that gain is counted. One that runs out of steps may have up to 50 meV left. The size correction (after Kumagai and Oba) uses a static permittivity of 15.8. Of three sites it is on the one that is lowest at a charge of −1, by 0.00 and 0.06 eV in PBEsol. Its other charges were started only there, and on another site its levels may differ.", "Only the nearest neighbours are listed, so longer bonds may be left out.", "The remaining notes are on the crystal's structure and ground state.", "r²SCAN puts Cu's and Ag's filled d levels too high, so such a compound's gap is typically 0.6 to 1.1 eV too narrow, and can close."], "caution": "Some of these results are doubtful; see the notes after them.", "values": {"host_band_gap_eV": 1.97, "stable_charges": [0, -1], "transition_levels": [{"charges": "0/-1", "above_valence_band_eV": null, "below_conduction_band_eV": null}]}, "structure": {"cell": {"a": 10.433}, "sites": [["Ag", "4a", 0.0983, 0.0983, 0.0983], ["Ag", "12b", 0.016, 0.3499, 0.3226], ["Ag", "12b", 0.0265, 0.762, 0.7608], ["P", "4a", 0.4982, 0.4982, 0.4982], ["S", "4a", 0.2317, 0.2317, 0.2317], ["S", "4a", 0.6132, 0.6132, 0.6132], ["S", "4a", 0.9655, 0.9655, 0.9655], ["S", "12b", 0.1065, 0.6219, 0.1153]], "relaxed_in": "r²SCAN", "starting_structure": "a calculated one from the Materials Project"}, "ground_state": {"method": "r²SCAN", "program": "our DFT code", "energy_above_hull_meV_per_atom": 0, "magnetic_order": "none"}, "notes_on_the_results": {"notes": ["VASP then ran HSE06 on two of the defect's structures and on the perfect cell, with the atoms held. Those are the states that were stable in r²SCAN or might become so, and the hybrid hasn't tested any other charge. The valence-band top is the perfect cell's highest level, moved by r²SCAN's step from its k-point to the true top, and the gap of 2.0 eV is HSE06's by our DFT code.", "A carrier is widely spread in the hybrid. In so small a cell its exchange with itself and the size correction then make its level too deep, so that isn't settled. In our tests such acceptors came out 0.15 to 0.35 eV deeper than measured.", "As the Fermi level rises through the gap, the defect's charge goes from 0 to −1. (0/−1) isn't settled, and came out 0.25 eV above the valence-band top and 1.71 eV below the conduction-band bottom. No positive state was found to be stable in the gap.", "Counting from the valence-band top, the study from r²SCAN's energies, in the same gap, has (0/−1) shallow, about 0.12 eV from the valence-band top by a hydrogen-like model.", "At a charge of −1, one Ag atom nearby moves 2.0 Å, to lie between two empty sites, and then has 3 S at 2.43 to 2.84 Å and 1 Ag at 2.85 Å. At a charge of 0, with one unpaired electron and 45% of the atoms' spin on five S and one Ag, one Ag atom nearby moves 2.1 Å, to lie between two empty sites, and then has 3 S at 2.35 to 2.75 Å and 1 Ag at 2.81 Å.", "At a charge of 0 a carrier has a wide orbital, which in so small a cell gains up to 0.12 eV too much by exchange with itself, so it may be bound that much less."], "on_the_method": {"known_error": "This sort of defect wasn't checked systematically, but donors' levels deeper than 0.1 eV were 0.3 eV from measured ones on average, and anion vacancies' 0.5 eV."}}, "run_times": {"this_property": ["Our DFT code, r²SCAN single point (56 atoms, 3×3×3 k-mesh): 22 s on 16 vCPUs (AMD EPYC).", "Our DFT code, HSE06 single point with band energies (56 atoms, 4 k-points, bands at 2 k-points): 5.5 min on 32 vCPUs (AMD EPYC).", "Our DFT code, r²SCAN single point with band energies (56 atoms, 3×3×3 k-mesh, bands at 4 k-points): 27 s on 16 vCPUs (AMD EPYC).", "Our DFT code, r²SCAN DFPT Γ-point phonons, permittivity and Born charges with their ground state (56 atoms, 3×3×3 k-mesh, further k-points of its own for the field's response): 13 min on 16 vCPUs (AMD EPYC).", "Our DFT code, r²SCAN DFPT Γ-point phonons with their ground state (56 atoms, 5×5×5 k-mesh): 32 min on 16 vCPUs (AMD EPYC).", "pydefect, finite-size charge corrections, 12 runs: 2 to 3 s each on 4 vCPUs, summing to 26 s.", "Its runs, timed or not, include those on the perfect crystal, and the semilocal search for the defect's structures."]}}